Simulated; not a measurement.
{"formula": "Tl2PaNpO6", "space_group": "I4/mmm", "property": "magnetic ground state among collinear orders", "method": {"name": "r²SCAN", "program": "dft", "known_error": "On compounds of Ce, Yb and the actinides in our tests, it told rightly whether a magnet has a net moment or is an antiferromagnet in 29 of 41, and gave moments to 30 of 43 that have no magnetic order."}, "notes": ["The moments are spins alone, and a site's is that within a sphere whose radius is about 0.4 of its atom's shortest bond.", "A label such as O2 counts that element's sites, in the structure's order.", "The values with spin–orbit coupling rest on a further run, with no atom moved and the spins started along c. All the others leave it out. A small change in an actinide's spin doesn't show that the coupling matters little.", "Few compounds of Pa have been made, so a missing competing phase is likelier than usual.", "A partly filled 5f shell has several states in r²SCAN, and a calculation can end in one that is up to 0.1 eV per atom above the lowest, with another gap and another ranking of the magnetic orders. An order of the 5f electrons can distort a crystal far more here than it really does: in our tests it strained a cubic one by 3.5%.", "The moments on neptunium are the spins alone, without the orbital moment, which opposes the spin and is usually as large or larger. The real moments on neptunium, and their order, may be quite different, or they may vanish.", "r²SCAN puts the filled 5f levels of neptunium too high and the empty ones too low, so the real gap may be much wider than r²SCAN's, as it was by 1.5 to 2 eV in our tests of three dioxides."], "caution": "Some of these results are doubtful; see the notes after them.", "structure": {"cell": {"a": 6.135, "c": 8.751}, "sites": [["Tl", "4d", 0, 0.5, 0.25], ["Pa", "2a", 0, 0, 0], ["Np", "2b", 0, 0, 0.5], ["O", "4e", 0, 0, 0.2395], ["O", "8h", 0.2578, 0.2578, 0]], "relaxed_in": "r²SCAN", "starting_structure": "a calculated one from the Alexandria database"}, "values": {"magnetic_order": "ferromagnetic", "kind_of_order_is_decided_in_this_method": false, "net_moment_μB_per_formula_unit": 2.0, "magnetisation_T": 0.14, "site_moments_μB": {"Np": 1.81, "O2": -0.05}, "with_spin_orbit": {"sizes_of_spin_moments_μB": {"Np": 1.65}, "net_spin_moment_μB_per_formula_unit": 1.85}, "without_it_on_the_same_k_points": {"sizes_of_spin_moments_μB": {"Np": 1.81}, "net_spin_moment_μB_per_formula_unit": 2.0}, "list_of_orders_from_another_structure_or_filling": [{"order": "spins opposed in 7/12 of the Np–Np pairs at 6.13 Å", "energy_meV_per_magnetic_atom": -380}, {"order": "spins opposed in half of the Np–Np pairs at 6.13 Å", "energy_meV_per_magnetic_atom": -131}, {"order": "spins opposed in 2/3 of the Np–Np pairs at 6.13 Å", "energy_meV_per_magnetic_atom": -99}, {"order": "parallel spins", "energy_meV_per_magnetic_atom": 0}]}, "ground_state": {"method": "r²SCAN", "program": "dft", "energy_above_hull_meV_per_atom": 26}, "notes_on_the_results": {"notes": ["By their coarse meshes of k-points, the list's energies can be several meV off.", "The crystal's relaxation began in space group Fm-3m with 10 atoms in the primitive cell, and didn't keep that symmetry.", "The magnetic order is undecided, since the lowest states are too close to rank with confidence. One of them has opposed spins and no net moment, and the values are for another.", "This is the lowest state found from nine collinear starts. The list's distances and energies, per Np, are from rougher runs with fewer k-points, on the structure to which parallel spins first relaxed. With the two compared states relaxed and with the full k-points, the best other state lies 0.1 meV per Np higher. The list leaves out the state without moments, which lies at +255. In the list, the states at −131, −99 and 0 are metals.", "Parallel spins gain 465 meV per Np on leaving the crystal's symmetry, under which the electrons share a degenerate level's orbitals equally. That comes from filling some of those orbitals rather than others, together with the distortion, and mostly from the filling if the atoms hardly move.", "Spin–orbit coupling, which the search of orders leaves out, splits an f shell's levels by itself, so the real crystal may gain nothing by distorting.", "The list is from before parallel spins gained 465 meV per Np, so its differences hold much of that gain, and aren't couplings of the spins."]}}